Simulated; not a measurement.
{"formula": "Ni12Ga3Si", "space_group": "P4/mmm", "property": "magnetic ground state among collinear orders", "method": {"name": "r²SCAN", "program": "dft", "known_error": "On metals of V to Ni other than oxides and halides in our tests, it told rightly whether a magnet has a net moment or is an antiferromagnet in 82 of 96, made strong magnets' net moments 14% too large on average, and gave moments to 13 of 22 that have no magnetic order. Its competing phases and elements may have used any of our builds. Put on one zero, their energies agreed within 0.13 meV per atom in nine of ten, but about one magnetic run in fifty ended in another state."}, "notes": ["The moments are spins alone, and a site's is that within a sphere whose radius is about 0.4 of its atom's shortest bond.", "A label such as Ni1 counts that element's sites, in the structure's order.", "Moments that are too large can reverse the polarisation's sign, as they do in iron.", "In our tests r²SCAN made most magnetic metals' net moments too large, a few by over half. A weak moment can be several times too large, and even a large one may not be real."], "caution": "Some of these results are doubtful; see the notes after them.", "structure": {"cell": {"a": 3.52, "c": 14.094}, "sites": [["Ni", "1a", 0, 0, 0], ["Ni", "1b", 0, 0, 0.5], ["Ni", "2g", 0, 0, 0.2534], ["Ni", "4i", 0, 0.5, 0.1263], ["Ni", "4i", 0, 0.5, 0.3804], ["Ga", "1c", 0.5, 0.5, 0], ["Ga", "2h", 0.5, 0.5, 0.252], ["Si", "1d", 0.5, 0.5, 0.5]], "relaxed_in": "r²SCAN", "starting_structure": "a calculated one from the Alexandria database"}, "values": {"magnetic_order": "ferromagnetic", "kind_of_order_is_decided_in_this_method": true, "net_moment_μB_per_formula_unit": 3.24, "magnetisation_T": 0.22, "site_moments_μB": {"Ni1": 0.38, "Ni2": 0.26, "Ni3": 0.33, "Ni4": 0.37, "Ni5": 0.27}, "spin_polarisation_at_fermi_level_percent": -65, "list_of_orders": [{"order": "parallel spins", "energy_meV_per_magnetic_atom": 0}, {"order": "no moments", "energy_meV_per_magnetic_atom": 21}]}, "ground_state": {"method": "r²SCAN", "program": "dft", "energy_above_hull_meV_per_atom": 1}, "notes_on_the_results": {"notes": ["By their coarse meshes of k-points, the list's energies can be several meV off.", "The polarisation is averaged over about 0.1 eV, and is negative since it favours the minority spin.", "DFT often gives a metal weak moments that the real one lacks, so this one's may not be real.", "This is the lowest state found from ten collinear starts. The list's distances and energies, per Ni, are from rougher runs with fewer k-points, on the structure relaxed from parallel spins. With the full k-points, and relaxed only where that promised a gain, the best other state lies 21 meV per Ni higher."]}}